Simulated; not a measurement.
{"formula": "HfNbAg", "space_group": "P4/nmm", "property": "relaxed structure and formation energy", "method": {"name": "r²SCAN", "program": "dft", "known_error": "On alloys and other crystals with few anions or none in our tests, it missed measured formation enthalpies by 0.05 eV per atom and volumes by 1.5% on average. Its competing phases and elements may have used one too. Put on one zero, their energies agreed within 0.13 meV per atom in nine of ten, but about one magnetic run in fifty ended in another state."}, "notes": ["A learned potential took the relaxation's first steps, and DFT finished it. No distortion of lower symmetry was looked for, except any that an order of spins or orbitals brings, so the crystal may be unstable against one.", "The values with spin–orbit coupling rest on a further run, with no atom moved. All the others leave it out.", "The hull is built from a list of measured and predicted phases of these elements, in the same method. Most of those were relaxed by a learned potential and then loosely by DFT, which in a few left the potential's cell as it was.", "In our tests the cohesive energies of 22 transition metals missed by 0.4 eV per atom on average, and a compound carries its elements' errors in proportion.", "The states at the Fermi level are averaged over about 0.1 eV.", "The formation energy is relative to hcp Hf, bcc Nb and fcc Ag.", "Our list of phases has no other structure of this formula, so none was compared."], "values": {"formation_energy_eV_per_atom": -0.075, "energy_above_hull_meV_per_atom": 0, "cohesive_energy_eV_per_atom": 5.3, "band_gap_eV": 0.0, "states_at_fermi_level_per_eV_per_atom": 0.78, "unenhanced_sommerfeld_coefficient_mJ_per_K2_per_mol_of_atoms": 1.84, "density_g_per_cm3": 11.14, "volume_Å3_per_atom": 18.85, "magnetic_order": "none", "formation_energy_with_spin_orbit_eV_per_atom": -0.076, "band_gap_with_spin_orbit_eV": 0.0, "states_at_fermi_level_with_spin_orbit_per_eV_per_atom": 0.79, "dimensions_of_bonding": 3, "is_polar": false, "nearest_neighbours_Å": {"Ag–Ag": 2.84, "Nb–Nb": 2.84, "Hf–Ag": 2.92}, "neighbours": {"Hf": "5 Ag (4 at 2.92 and 1 at 3.14 Å), 5 Nb (4 at 2.96 and 1 at 3.22 Å) and 4 Hf at 3.41 Å", "Nb": "8 Nb (4 at 2.84 and 4 at 3.41 Å), 5 Hf (4 at 2.96 and 1 at 3.22 Å) and 1 Ag at 3.36 Å", "Ag": "4 Ag at 2.84 Å, 5 Hf (4 at 2.92 and 1 at 3.14 Å) and 1 Nb at 3.36 Å"}, "lowest_mixture_of_other_formulas": [{"formula": "HfAg", "space_group": "P4/nmm", "share_of_atoms": 0.667, "formation_energy_eV_per_atom": -0.11, "structure_is_from": "the Materials Project"}, {"formula": "Nb", "share_of_atoms": 0.333}], "energy_above_that_mixture_meV_per_atom": -1}, "structure": {"origin_choice": 2, "cell": {"a": 3.409, "c": 9.728}, "sites": [["Hf", "2c", 0.25, 0.25, 0.2459], ["Nb", "2c", 0.25, 0.25, 0.5772], ["Ag", "2c", 0.25, 0.25, 0.9227]], "relaxed_in": "r²SCAN", "before_relaxation": {"source": "a calculated one from the Alexandria database", "space_group": "P4/nmm", "origin_choice": 2, "cell": {"a": 3.426, "c": 9.786}, "sites": [["Hf", "2c", 0.25, 0.25, 0.2476], ["Nb", "2c", 0.25, 0.25, 0.5771], ["Ag", "2c", 0.25, 0.25, 0.9213]]}}, "notes_on_the_results": {"notes": ["The relaxed crystal is itself among the listed phases, one from Alexandria.", "No lower state came from starting with parallel or opposed spins."]}, "run_times": {"relaxation_and_ground_state": ["The learned potential PET-MAD, first guess at the structure, which DFT may not use (6 atoms): 16 s on 4 vCPUs (AMD EPYC).", "r²SCAN single point, 10 runs: from 10 s (6 atoms, 288 k-points, light settings) to 45 s (12 atoms, 150 k-points, spin-polarised, light settings) on 4 vCPUs (AMD EPYC), summing to 2.9 min.", "r²SCAN single point (12 atoms, 144 k-points, spin-polarised, light settings): 19 s on 16 vCPUs (AMD EPYC).", "r²SCAN relaxation (6 atoms, 324 k-points, 5 steps): 16 s on 4 vCPUs (AMD EPYC).", "r²SCAN single point with band energies (6 atoms, 384 k-points, bands at 196 k-points): 20 s on 4 vCPUs (AMD EPYC).", "r²SCAN single point with density of states (6 atoms, 144 k-points, 1,152-point k-mesh for the density of states): 15 s on 4 vCPUs (AMD EPYC).", "r²SCAN+SOC single point with density of states (6 atoms, 144 k-points, 1,152-point k-mesh for the density of states): 14 s on 16 vCPUs (AMD EPYC).", "Together these used 25 vCPU-minutes."]}}